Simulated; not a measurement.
{"formula": "Mg30NiMnO32", "space_group": "P4/mmm", "property": "Bader charges", "method": {"name": "r²SCAN+U (U = 2.4 eV on Ni and 1.7 eV on Mn), with Bader's analysis of the density", "program": "our DFT code", "known_error": "In our tests on over 100 crystals, our DFT code's and VASP's mean charges of an element differed by 0.01 e in the median, and by about 0.3 e at most, in perchlorates, where our DFT code's match a calculation with all the electrons."}, "notes": ["Sites are numbered by element in the order of the structure's list, and are given only where an element's atoms differ by 0.05 e or more.", "A Bader charge is not an oxidation state: in a salt it's usually smaller, and in an alloy it also counts how the atoms share the space.", "Our own script averages the atoms' charges, and gives any maximum of the density on a bond between two like atoms of a non-metal or metalloid to those atoms.", "The remaining notes are on the crystal's structure and ground state.", "In our tests on oxides, the gap in r²SCAN with a U missed measured ones by 0.5 eV on average, and was about as often too wide as too narrow.", "r²SCAN+U can choose the wrong magnetic order, or give one to a crystal that really has none."], "caution": "The crystal's structure or ground state is in some doubt; see the notes after the results.", "structure": {"cell": {"a": 8.425, "c": 8.425}, "sites": [["Mg", "1a", 0, 0, 0], ["Mg", "1c", 0.5, 0.5, 0], ["Mg", "2e", 0, 0.5, 0.5], ["Mg", "2f", 0, 0.5, 0], ["Mg", "4j", 0.2498, 0.2498, 0], ["Mg", "4k", 0.2485, 0.2485, 0.5], ["Mg", "8s", 0.2494, 0, 0.2505], ["Mg", "8t", 0.2489, 0.5, 0.2491], ["Ni", "1b", 0, 0, 0.5], ["Mn", "1d", 0.5, 0.5, 0.5], ["O", "2g", 0, 0, 0.2486], ["O", "2h", 0.5, 0.5, 0.2434], ["O", "4i", 0, 0.5, 0.2493], ["O", "4l", 0.2496, 0, 0], ["O", "4m", 0.2503, 0, 0.5], ["O", "4n", 0.2491, 0.5, 0], ["O", "4o", 0.2433, 0.5, 0.5], ["O", "8r", 0.25, 0.25, 0.2504]], "relaxed_in": "r²SCAN+U (U = 2.4 eV on Ni and 1.7 eV on Mn)", "starting_structure": "a calculated one from the Materials Project"}, "values": {"mean_charges_e": {"Mg": 1.74, "Ni": 1.25, "Mn": 1.46, "O": -1.72}, "charges_of_unlike_sites_e": {"O1": -1.67, "O2": -1.7, "O3": -1.74, "O4": -1.74, "O5": -1.66, "O6": -1.74, "O7": -1.7, "O8": -1.74}, "mean_basin_volumes_Å3": {"Mg": 4.5, "Ni": 8.7, "Mn": 9.0, "O": 14.0}}, "ground_state": {"method": "r²SCAN+U", "program": "our DFT code", "energy_above_hull_meV_per_atom": 5, "magnetic_order": "ferrimagnetic", "kind_of_order_is_decided_in_this_method": false}, "notes_on_the_results": {"notes": ["The remaining notes are on the crystal's structure and ground state.", "The lowest calculated mixture of competing phases rests on the fitted energy of Ni, with which that metal's compounds are usually off by 0.1 eV for each of its atoms, and seldom by over 0.3. Alloys and other metal-rich compounds of Ni are left out in r²SCAN+U, and one of them might lower the mixture.", "The magnetic order is undecided, since the lowest states are too close to rank with confidence."]}, "run_times": {"this_property": ["Our DFT code, r²SCAN+U single point with Bader charges (64 atoms, 150 k-points, spin-polarised): 3.3 min on 16 vCPUs (Intel Xeon)."]}}